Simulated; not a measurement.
{"formula": "C10H9BrN2O3", "space_group": "P-1", "property": "spin–orbit splittings at the band edges", "method": {"name": "r²SCAN with spin–orbit coupling", "program": "dft", "known_error": "In our tests on 11 semiconductors with no atom heavier than tellurium, r²SCAN's split-off energies were typically 5% under the measured ones (in Carrier and Wei, arXiv:cond-mat/0403409), while its gaps are usually too narrow, and its spin splittings have had only one test against measurement (Sakano et al., arXiv:1205.3005)."}, "notes": ["The bands, and so the gap, were made self-consistent with spin–orbit coupling, with no atom moved.", "The crystal has an inversion, which with time reversal keeps every level twofold, so no band's spins are split.", "Coordinates of k are in the reciprocal axes of the conventional cell.", "The remaining notes are on the crystal's structure and ground state.", "In a crystal of molecules, the gap in r²SCAN+rVV10 was typically 35 to 45% narrower than by G₀W₀ in our tests."], "structure": {"cell": {"a": 6.954, "b": 6.807, "c": 11.019, "alpha": 77.06, "beta": 86.83, "gamma": 78.32}, "sites": [["C", "2i", 0.01, 0.2466, 0.0521], ["C", "2i", 0.0559, 0.7132, 0.7368], ["C", "2i", 0.0771, 0.2419, 0.1698], ["C", "2i", 0.0893, 0.7432, 0.3766], ["C", "2i", 0.1269, 0.1865, 0.6399], ["C", "2i", 0.1907, 0.7047, 0.9732], ["C", "2i", 0.2155, 0.17, 0.7596], ["C", "2i", 0.2551, 0.6635, 0.7629], ["C", "2i", 0.3232, 0.6596, 0.8801], ["C", "2i", 0.4305, 0.1083, 0.7756], ["H", "2i", 0.0023, 0.7202, 0.6451], ["H", "2i", 0.1182, 0.5813, 0.4254], ["H", "2i", 0.1408, 0.831, 0.4352], ["H", "2i", 0.1708, 0.7565, 0.2893], ["H", "2i", 0.2324, 0.1991, 0.1902], ["H", "2i", 0.2422, 0.7064, 0.0638], ["H", "2i", 0.296, 0.1533, 0.981], ["H", "2i", 0.4795, 0.6231, 0.898], ["H", "2i", 0.4381, 0.0764, 0.6097], ["O", "2i", 0.2315, 0.1444, 0.5501], ["O", "2i", 0.4662, 0.9453, 0.3199], ["O", "2i", 0.4892, 0.8954, 0.1271], ["N", "2i", 0.0914, 0.2135, 0.8493], ["N", "2i", 0.149, 0.2018, 0.9603], ["Br", "2i", 0.4413, 0.6016, 0.638]], "relaxed_in": "r²SCAN+rVV10", "starting_structure": "a measured one from the Crystallography Open Database"}, "values": {"r²SCAN_gap_without_the_coupling_eV": 2.19, "r²SCAN_gap_with_the_coupling_eV": 2.19, "valence_top_at": "near k = (0.33, 0.5, −0.17)", "conduction_bottom_at": "zone-boundary point k = (0.5, 0, 0)", "valence_spin_splitting_meV": 0, "valence_spin_splitting_coefficient_α_eV_Å": 0, "conduction_spin_splitting_meV": 0, "conduction_spin_splitting_coefficient_α_eV_Å": 0}, "ground_state": {"method": "r²SCAN+rVV10", "program": "dft", "energy_above_hull_meV_per_atom": 301, "magnetic_order": "none"}, "notes_on_the_results": {"notes": ["Without the coupling, neither edge is a threefold level that lies clear of the other bands, so no split-off energy is given.", "The remaining notes are on the crystal's structure and ground state.", "Its volume ends 8% smaller than in the measured structure from which it began. The calculation leaves out thermal and zero-point expansion."]}, "run_times": {"this_property": ["r²SCAN single point, 2 runs (50 atoms): 15 s (24 k-points) and 30 s (90 k-points) on 16 vCPUs (Intel Xeon).", "r²SCAN single point with band energies, 2 runs (50 atoms, 24 k-points): 23 s (bands at 60 k-points) and 27 s (bands at 105 k-points) on 16 vCPUs (Intel Xeon).", "r²SCAN+SOC single point with band energies (50 atoms, 24 k-points, with a search for the band edges over many further k-points): 65 s on 16 vCPUs (Intel Xeon).", "Together these used 43 vCPU-minutes."]}}